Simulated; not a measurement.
{"series": "added X (6.5 per nm², or 3/4 for each (1×1) cell of the unreconstructed face), on bare Ru(10-10)", "what_changes": "the halogen X", "about": "These values are gathered from the members' own records, and the series may have further members that aren't given here. A pair of members is compared in the methods that have both. The methods disagree on it if two put it in opposite orders, each by more than any stated margin, and it's otherwise too close to tell if one is within that margin. Signs are counted likewise. A percentage is null where the mean size is within the margin. Agreement between methods doesn't show that they're right.", "quantities": [{"quantity": "the mean energy of 1/2 X₂(g) → X(surface), in eV", "methods_and_checks": ["r²SCAN+rVV10, on the lowest structures that a search on learned potentials and DFT's relaxations found. A mean or a change counts from the starting surface. RPBE and rev-vdW-DF2 are single points on the r²SCAN+rVV10 structures and lattice, and of those only rev-vdW-DF2 has dispersion. The cell keeps the untreated lattice, so a modified layer can be strained. Energies have no zero-point, thermal or spin–orbit terms, and none is a barrier. Against measurements, r²SCAN+rVV10 overbound atoms on metals by a mean 12% of their bonds (28% for halogens), where RPBE erred by 5%, and its shifts of levels were off by 38%. Both missed our marks."], "members": [{"member": "F", "note": "The added atoms lie on the surface, and break none of its back bonds. Its own record lists a doubt.", "r²SCAN+rVV10": -3.47, "RPBE": -2.92, "rev-vdW-DF2": -3.23}, {"member": "Cl", "note": "The added atoms lie on the surface, and break none of its back bonds. Its own record lists a doubt.", "r²SCAN+rVV10": -2.68, "RPBE": -1.94, "rev-vdW-DF2": -2.46}, {"member": "Br", "note": "The added atoms lie on the surface, and break none of its back bonds. Its own record lists a doubt.", "r²SCAN+rVV10": -2.55, "RPBE": -1.74, "rev-vdW-DF2": -2.32}, {"member": "I", "note": "The added atoms lie on the surface, and break none of its back bonds. Its own record lists a doubt.", "r²SCAN+rVV10": -2.51, "RPBE": -1.6, "rev-vdW-DF2": -2.29}], "agreement": {"margin": 0.03, "all methods": {"on_each_member's_sign": {"agree": 4, "disagree": 0}, "on_each_pair's_order": {"agree": 5, "disagree": 0, "too_close_to_tell": 1}}, "RPBE against r²SCAN+rVV10": {"on_each_member's_sign": {"agree": 4, "disagree": 0}, "on_each_pair's_order": {"agree": 6, "disagree": 0}, "mean_difference": 0.752, "mean_absolute_difference_as_percent_of_the_mean_size": 26.9, "mean_absolute_difference_in_changes_between_members_as_percent_of_their_mean_size": 38.2}, "rev-vdW-DF2 against r²SCAN+rVV10": {"on_each_member's_sign": {"agree": 4, "disagree": 0}, "on_each_pair's_order": {"agree": 5, "disagree": 0, "too_close_to_tell": 1}, "mean_difference": 0.228, "mean_absolute_difference_as_percent_of_the_mean_size": 8.1, "mean_absolute_difference_in_changes_between_members_as_percent_of_their_mean_size": 2.3}}}, {"quantity": "the change of the work function, in eV", "methods_and_checks": ["r²SCAN+rVV10, on the lowest structures that a search on learned potentials and DFT's relaxations found. A mean or a change counts from the starting surface. RPBE and rev-vdW-DF2 are single points on the r²SCAN+rVV10 structures and lattice, and of those only rev-vdW-DF2 has dispersion. The cell keeps the untreated lattice, so a modified layer can be strained. Energies have no zero-point, thermal or spin–orbit terms, and none is a barrier. Against measurements, r²SCAN+rVV10 overbound atoms on metals by a mean 12% of their bonds (28% for halogens), where RPBE erred by 5%, and its shifts of levels were off by 38%. Both missed our marks."], "members": [{"member": "F", "note": "Its own record lists a doubt.", "r²SCAN+rVV10": 1.6, "RPBE": 1.55, "rev-vdW-DF2": 1.49}, {"member": "Cl", "note": "Its own record lists a doubt.", "r²SCAN+rVV10": 0.23, "RPBE": 0.28, "rev-vdW-DF2": 0.14}, {"member": "Br", "note": "Its own record lists a doubt.", "r²SCAN+rVV10": -0.12, "RPBE": -0.1, "rev-vdW-DF2": -0.24}, {"member": "I", "note": "Its own record lists a doubt.", "r²SCAN+rVV10": -0.6, "RPBE": -0.56, "rev-vdW-DF2": -0.71}], "agreement": {"margin": 0.03, "all methods": {"on_each_member's_sign": {"agree": 4, "disagree": 0}, "on_each_pair's_order": {"agree": 6, "disagree": 0}}, "RPBE against r²SCAN+rVV10": {"on_each_member's_sign": {"agree": 4, "disagree": 0}, "on_each_pair's_order": {"agree": 6, "disagree": 0}, "mean_difference": 0.015, "mean_absolute_difference_as_percent_of_the_mean_size": 6.3, "mean_absolute_difference_in_changes_between_members_as_percent_of_their_mean_size": 4.6}, "rev-vdW-DF2 against r²SCAN+rVV10": {"on_each_member's_sign": {"agree": 4, "disagree": 0}, "on_each_pair's_order": {"agree": 6, "disagree": 0}, "mean_difference": -0.108, "mean_absolute_difference_as_percent_of_the_mean_size": 16.9, "mean_absolute_difference_in_changes_between_members_as_percent_of_their_mean_size": 1.3}}}, {"quantity": "the energy to take off Ru(g), in eV", "methods_and_checks": ["r²SCAN+rVV10. Each value is one local removal from the lowest structure that a search found, with ligands from within 5 Å. What stays behind was only relaxed, so a value is an upper bound, and can jump by several eV between members with the atom that was within reach and how well its hole heals. All the methods share those structures, so their agreement doesn't make such a jump a trend in etching. None has been checked against a measurement. RPBE and rev-vdW-DF2 are single points on the r²SCAN+rVV10 structures and lattice, and of those only rev-vdW-DF2 has dispersion. The cell keeps the untreated lattice, so a modified layer can be strained. Energies have no zero-point, thermal or spin–orbit terms, and none is a barrier."], "members": [{"member": "F", "note": "Bonds cut: 8 Ru–Ru and 2 Ru–F. Its own record lists a doubt.", "r²SCAN+rVV10": 7.54, "RPBE": 6.43, "rev-vdW-DF2": 7.79}, {"member": "Cl", "note": "Bonds cut: 8 Ru–Ru and 1 Ru–Cl. Its own record lists a doubt.", "r²SCAN+rVV10": 7.57, "RPBE": 6.74, "rev-vdW-DF2": 8.03}, {"member": "Br", "note": "Bonds cut: 8 Ru–Ru and 2 Ru–Br. Its own record lists a doubt.", "r²SCAN+rVV10": 7.24, "RPBE": 6.35, "rev-vdW-DF2": 7.7}, {"member": "I", "note": "Bonds cut: 8 Ru–Ru and 2 Ru–I. Its own record lists a doubt.", "r²SCAN+rVV10": 7.56, "RPBE": 6.66, "rev-vdW-DF2": 8.01}], "agreement": {"margin": 0.03, "all methods": {"on_each_member's_sign": {"agree": 4, "disagree": 0}, "on_each_pair's_order": {"agree": 3, "disagree": 0, "too_close_to_tell": 3}}, "RPBE against r²SCAN+rVV10": {"on_each_member's_sign": {"agree": 4, "disagree": 0}, "on_each_pair's_order": {"agree": 3, "disagree": 0, "too_close_to_tell": 3}, "mean_difference": -0.933, "mean_absolute_difference_as_percent_of_the_mean_size": 12.5, "mean_absolute_difference_in_changes_between_members_as_percent_of_their_mean_size": 84.2}, "rev-vdW-DF2 against r²SCAN+rVV10": {"on_each_member's_sign": {"agree": 4, "disagree": 0}, "on_each_pair's_order": {"agree": 3, "disagree": 0, "too_close_to_tell": 3}, "mean_difference": 0.405, "mean_absolute_difference_as_percent_of_the_mean_size": 5.4, "mean_absolute_difference_in_changes_between_members_as_percent_of_their_mean_size": 63.4}}}, {"quantity": "the energy to take off RuX₄(g), in eV", "methods_and_checks": ["r²SCAN+rVV10. Each value is one local removal from the lowest structure that a search found, with ligands from within 5 Å. What stays behind was only relaxed, so a value is an upper bound, and can jump by several eV between members with the atom that was within reach and how well its hole heals. All the methods share those structures, so their agreement doesn't make such a jump a trend in etching. None has been checked against a measurement. RPBE and rev-vdW-DF2 are single points on the r²SCAN+rVV10 structures and lattice, and of those only rev-vdW-DF2 has dispersion. The cell keeps the untreated lattice, so a modified layer can be strained. Energies have no zero-point, thermal or spin–orbit terms, and none is a barrier."], "members": [{"member": "F", "note": "Bonds cut: 8 Ru–Ru and 6 Ru–F. It had 2 of its 4 ligands, and took 2 from other atoms. Its own record lists a doubt.", "r²SCAN+rVV10": 7.15, "RPBE": 5.07, "rev-vdW-DF2": 6.9}, {"member": "Cl", "note": "Bonds cut: 9 Ru–Cl and 8 Ru–Ru. It had 2 of its 4 ligands, and took 2 from other atoms. Its own record lists a doubt.", "r²SCAN+rVV10": 9.63, "RPBE": 6.25, "rev-vdW-DF2": 9.05}, {"member": "Br", "note": "Bonds cut: 10 Ru–Br and 8 Ru–Ru. It had 2 of its 4 ligands, and took 2 from other atoms. Its own record lists a doubt.", "r²SCAN+rVV10": 9.98, "RPBE": 6.25, "rev-vdW-DF2": 9.25}, {"member": "I", "note": "Bonds cut: 8 Ru–Ru and 10 Ru–I. It had 2 of its 4 ligands, and took 2 from other atoms. Its own record lists a doubt.", "r²SCAN+rVV10": 10.93, "RPBE": 6.71, "rev-vdW-DF2": 10.13}], "agreement": {"margin": 0.03, "all methods": {"on_each_member's_sign": {"agree": 4, "disagree": 0}, "on_each_pair's_order": {"agree": 5, "disagree": 0, "too_close_to_tell": 1}}, "RPBE against r²SCAN+rVV10": {"on_each_member's_sign": {"agree": 4, "disagree": 0}, "on_each_pair's_order": {"agree": 5, "disagree": 0, "too_close_to_tell": 1}, "mean_difference": -3.35, "mean_absolute_difference_as_percent_of_the_mean_size": 35.6, "mean_absolute_difference_in_changes_between_members_as_percent_of_their_mean_size": 57.9}, "rev-vdW-DF2 against r²SCAN+rVV10": {"on_each_member's_sign": {"agree": 4, "disagree": 0}, "on_each_pair's_order": {"agree": 6, "disagree": 0}, "mean_difference": -0.59, "mean_absolute_difference_as_percent_of_the_mean_size": 6.3, "mean_absolute_difference_in_changes_between_members_as_percent_of_their_mean_size": 15.4}}}, {"quantity": "the energy to take off RuX₃(g), in eV", "methods_and_checks": ["r²SCAN+rVV10. Each value is one local removal from the lowest structure that a search found, with ligands from within 5 Å. What stays behind was only relaxed, so a value is an upper bound, and can jump by several eV between members with the atom that was within reach and how well its hole heals. All the methods share those structures, so their agreement doesn't make such a jump a trend in etching. None has been checked against a measurement. RPBE and rev-vdW-DF2 are single points on the r²SCAN+rVV10 structures and lattice, and of those only rev-vdW-DF2 has dispersion. The cell keeps the untreated lattice, so a modified layer can be strained. Energies have no zero-point, thermal or spin–orbit terms, and none is a barrier."], "members": [{"member": "Cl", "note": "Bonds cut: 8 Ru–Cl and 10 Ru–Ru. It had none of its 3 ligands, and took 3 from other atoms. Its own record lists a doubt.", "r²SCAN+rVV10": 8.56, "RPBE": 5.74, "rev-vdW-DF2": 8.36}, {"member": "Br", "note": "Bonds cut: 8 Ru–Ru and 7 Ru–Br. It had 2 of its 3 ligands, and took 1 from other atoms. Its own record lists a doubt.", "r²SCAN+rVV10": 8.62, "RPBE": 5.59, "rev-vdW-DF2": 8.39}, {"member": "I", "note": "Bonds cut: 8 Ru–Ru and 7 Ru–I. It had 2 of its 3 ligands, and took 1 from other atoms. Its own record lists a doubt.", "r²SCAN+rVV10": 9.36, "RPBE": 5.98, "rev-vdW-DF2": 9.07}], "agreement": {"margin": 0.03, "all methods": {"on_each_member's_sign": {"agree": 3, "disagree": 0}, "on_each_pair's_order": {"agree": 2, "disagree": 1}}, "RPBE against r²SCAN+rVV10": {"on_each_member's_sign": {"agree": 3, "disagree": 0}, "on_each_pair's_order": {"agree": 2, "disagree": 1}, "mean_difference": -3.08, "mean_absolute_difference_as_percent_of_the_mean_size": 34.8, "mean_absolute_difference_in_changes_between_members_as_percent_of_their_mean_size": 70.0}, "rev-vdW-DF2 against r²SCAN+rVV10": {"on_each_member's_sign": {"agree": 3, "disagree": 0}, "on_each_pair's_order": {"agree": 2, "disagree": 0, "too_close_to_tell": 1}, "mean_difference": -0.24, "mean_absolute_difference_as_percent_of_the_mean_size": 2.7, "mean_absolute_difference_in_changes_between_members_as_percent_of_their_mean_size": 11.2}}}]}